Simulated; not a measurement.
{"formula": "Sr8AgGa2", "space_group": "C2/m", "property": "Bader charges", "method": {"name": "r²SCAN, with Bader's analysis of the density", "program": "our DFT code", "known_error": "In our tests on over 100 crystals, our DFT code's and VASP's mean charges of an element differed by 0.01 e in the median, and by about 0.3 e at most, in perchlorates, where our DFT code's match a calculation with all the electrons."}, "notes": ["Sites are numbered by element in the order of the structure's list, and are given only where an element's atoms differ by 0.05 e or more.", "A Bader charge is not an oxidation state: in a salt it's usually smaller, and in an alloy it also counts how the atoms share the space.", "Our own script averages the atoms' charges, and gives any maximum of the density on a bond between two like atoms of a non-metal or metalloid to those atoms.", "Electrons between the atoms, as in an electride, count as an atom's unless the density has a maximum there."], "values": {"mean_charges_e": {"Sr": 1.04, "Ag": -2.69, "Ga": -2.81}, "charges_of_unlike_sites_e": {"Sr1": 0.92, "Sr2": 1.14, "Sr3": 1.05, "Sr4": 1.05}, "mean_basin_volumes_Å3": {"Sr": 28.7, "Ag": 69.7, "Ga": 63.9}}, "structure": {"cell": {"a": 20.441, "b": 5.569, "c": 7.838, "beta": 106.62}, "sites": [["Sr", "4i", 0.0967, 0, 0.4458], ["Sr", "4i", 0.1693, 0, 0.9649], ["Sr", "4i", 0.2921, 0, 0.6792], ["Sr", "4i", 0.4632, 0, 0.2036], ["Ag", "2a", 0, 0, 0], ["Ga", "4i", 0.3139, 0, 0.2877]], "relaxed_in": "r²SCAN", "starting_structure": "a calculated one from the Alexandria database"}, "ground_state": {"method": "r²SCAN", "program": "our DFT code", "energy_above_hull_meV_per_atom": 38, "magnetic_order": "none"}, "run_times": {"this_property": ["Our DFT code, r²SCAN single point with Bader charges (11 atoms, 200 k-points): 16 s on 16 vCPUs (AMD EPYC)."]}}